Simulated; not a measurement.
{"formula": "Hf2Pd3CuAl2", "space_group": "P3m1", "property": "Bader charges", "method": {"name": "r²SCAN, with Bader's analysis of the density", "program": "our DFT code", "known_error": "In our tests on over 100 crystals, our DFT code's and VASP's mean charges of an element differed by 0.01 e in the median, and by about 0.3 e at most, in perchlorates, where our DFT code's match a calculation with all the electrons."}, "notes": ["Sites are numbered by element in the order of the structure's list, and are given only where an element's atoms differ by 0.05 e or more.", "A Bader charge is not an oxidation state: in a salt it's usually smaller, and in an alloy it also counts how the atoms share the space.", "Our own script averages the atoms' charges, and gives any maximum of the density on a bond between two like atoms of a non-metal or metalloid to those atoms.", "Electrons between the atoms, as in an electride, count as an atom's unless the density has a maximum there.", "The values leave out spin–orbit coupling."], "structure": {"cell": {"a": 4.259, "c": 8.365}, "sites": [["Hf", "1a", 0, 0, 0], ["Hf", "1b", "1/3", "2/3", 0.5015], ["Pd", "1a", 0, 0, 0.3288], ["Pd", "1a", 0, 0, 0.6647], ["Pd", "1b", "1/3", "2/3", 0.8464], ["Cu", "1b", "1/3", "2/3", 0.168], ["Al", "1c", "2/3", "1/3", 0.2505], ["Al", "1c", "2/3", "1/3", 0.7536]], "relaxed_in": "r²SCAN", "starting_structure": "a calculated one from the Open Quantum Materials Database"}, "values": {"mean_charges_e": {"Hf": 1.79, "Pd": -1.9, "Cu": -1.04, "Al": 1.58}, "charges_of_unlike_sites_e": {"Pd1": -2.05, "Pd2": -1.8, "Pd3": -1.84, "Al1": 1.49, "Al2": 1.66}, "mean_basin_volumes_Å3": {"Hf": 14.0, "Pd": 23.0, "Cu": 17.1, "Al": 8.6}}, "ground_state": {"method": "r²SCAN", "program": "our DFT code", "energy_above_hull_meV_per_atom": 13, "magnetic_order": "none"}, "run_times": {"this_property": ["Our DFT code, r²SCAN single point with Bader charges (8 atoms, 882 k-points): 46 s on 4 vCPUs (AMD EPYC)."]}}